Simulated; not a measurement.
{"formula": "Mg2InSi", "space_group": "P2_1/m", "property": "relaxed structure and formation energy", "method": {"name": "r²SCAN", "program": "dft", "known_error": "On alloys and other crystals with few anions or none in our tests, it missed measured formation enthalpies by 0.05 eV per atom and volumes by 1.5% on average. Its competing phases and elements may have used any of our builds. Put on one zero, their energies agreed within 0.13 meV per atom in nine of ten, but about one magnetic run in fifty ended in another state."}, "notes": ["The hull is built from a list of measured and predicted phases of these elements, in the same method. Most of those were relaxed by a learned potential and then loosely by DFT, which in a few left the potential's cell as it was.", "The states at the Fermi level are averaged over about 0.1 eV.", "A label such as Mg1 counts that element's sites, in the structure's order.", "Our list of phases has no other structure of this formula, so none was compared."], "caution": "Some of these results are doubtful; see the notes after them.", "structure": {"cell": {"a": 5.856, "b": 4.085, "c": 7.211, "beta": 102.79}, "sites": [["Mg", "2e", 0.1034, 0.25, 0.3832], ["Mg", "2e", 0.7518, 0.25, 0.9304], ["In", "2e", 0.5726, 0.25, 0.3343], ["Si", "2e", 0.183, 0.25, 0.7973]], "relaxed_in": "r²SCAN", "before_relaxation": {"source": "a guess, made by putting other elements into a known structure and scaling its cell", "space_group": "P2_1/m", "cell": {"a": 5.664, "b": 3.898, "c": 8.187, "beta": 107.87}, "sites": [["Mg", "2e", 0.1946, 0.25, 0.4204], ["Mg", "2e", 0.7219, 0.25, 0.9392], ["In", "2e", 0.6355, 0.25, 0.2855], ["Si", "2e", 0.148, 0.25, 0.7856]]}}, "values": {"formation_energy_eV_per_atom": -0.022, "energy_above_hull_meV_per_atom": 133, "cohesive_energy_eV_per_atom": 2.64, "band_gap_eV": 0.0, "states_at_fermi_level_per_eV_per_atom": 0.26, "unenhanced_sommerfeld_coefficient_mJ_per_K2_per_mol_of_atoms": 0.62, "density_g_per_cm3": 3.78, "volume_Å3_per_atom": 21.03, "magnetic_order": "none", "dimensions_of_bonding": 3, "is_polar": false, "nearest_neighbours_Å": {"In–Si": 2.78, "Mg–Si": 2.78}, "neighbours": {"Mg1": "3 Si (2 at 2.78 and 1 at 2.92 Å), 4 In (1 at 2.85, 1 at 3.05 and 2 at 3.20 Å) and 4 Mg (2 at 3.06 and 2 at 3.29 Å)", "Mg2": "4 Si (2 at 2.80, 1 at 2.89 and 1 at 3.26 Å), 3 In (2 at 3.13 and 1 at 3.31 Å) and 2 Mg at 3.29 Å", "In": "2 Si at 2.78 Å, 7 Mg at 2.85 to 3.31 Å and 2 In at 3.39 Å", "Si": "7 Mg at 2.78 to 3.26 Å and 2 In at 2.78 Å"}, "lowest_mixture_of_other_formulas": [{"formula": "Mg2Si", "space_group": "Fm-3m", "share_of_atoms": 0.6, "formation_energy_eV_per_atom": -0.204, "structure_is_from": "the Materials Project"}, {"formula": "Mg2In5", "space_group": "P4/mbm", "share_of_atoms": 0.35, "formation_energy_eV_per_atom": -0.096, "structure_is_by_analogy": true}, {"formula": "Si", "share_of_atoms": 0.05}], "energy_above_that_mixture_meV_per_atom": 133}, "notes_on_the_results": {"notes": ["DFT reaches this structure both by itself and after a learned potential has taken the relaxation's first steps. No distortion of lower symmetry was looked for, except any that an order of spins or orbitals brings, so the crystal may be unstable against one.", "The crystal's relaxation moved far from the starting structure.", "The formation energy is relative to hcp Mg, tetragonal In and diamond Si.", "No moments survive from a start with parallel spins."]}, "run_times": {"relaxation_and_ground_state": ["The learned potential PET-MAD, first guess at the structure, which DFT may not use (8 atoms): 13 s on 4 vCPUs (AMD EPYC).", "r²SCAN single point, 4 runs (8 atoms): from 9 s (48 k-points, spin-polarised) to 16 s (200 k-points, spin-polarised, light settings) on 4 vCPUs (AMD EPYC), summing to 47 s.", "r²SCAN single point (8 atoms, 504 k-points): 10 s on 16 vCPUs (AMD EPYC).", "r²SCAN relaxation, 2 runs (8 atoms, 7 steps): 11 s (240 k-points) and 18 s (504 k-points) on 16 vCPUs (AMD EPYC).", "r²SCAN relaxation, 2 runs (8 atoms, 96 k-points): 7 s (2 steps) and 18 s (8 steps) on 4 vCPUs (AMD EPYC).", "r²SCAN single point with band energies (8 atoms, 280 k-points, bands at 378 k-points): 9 s on 16 vCPUs (AMD EPYC).", "Together these used 18 vCPU-minutes."]}}